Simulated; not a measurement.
{"series": "A metal's adatom takes a ligand from the terrace and desorbs (the metal and its face: Ir on Ir(111); the element that it takes: F; the atoms of that element that it already has: 1; its other ligands, which are O atoms: 0)", "what_changes": "the atoms of that element on the cell's terrace", "about": "These values are gathered from the members' own records, and the series may have further members that aren't given here. A pair of members is compared in the methods that have both. The methods disagree on it if two put it in opposite orders, each by more than any stated margin, and it's otherwise too close to tell if one is within that margin. Signs are counted likewise. A percentage is null where the mean size is within the margin. Agreement between methods doesn't show that they're right.", "quantities": [{"quantity": "the barrier to the ligand's uptake, from the lowest earlier minimum, in eV", "methods_and_checks": ["Plane-wave PAW DFT on slabs in the DFT code, with no zero-point terms. A learned potential proposed the structures, r²SCAN+rVV10 converged them, and any other method is a single point on those. This sort of step hasn't been checked against measurements. In a related check of 14 measured bonds of H, O, Cl and I atoms to metals, r²SCAN+rVV10 overbound by a mean 12% (28% in the four with a halogen), where RPBE erred by 5%. RPBE has no dispersion term, so can put a state that dispersion binds, as it does a large adsorbed molecule, far too high. The methods' agreement is therefore also counted without it. Each member's path starts from just one arrangement. So a difference of several tenths of an eV, or as much as a barrier itself, may only reflect the side from which the ligand comes, or a missed path."], "members": [{"member": "1", "note": "Its own record lists a doubt.", "r²SCAN+rVV10": 0.54, "rev-vdW-DF2": 0.49, "RPBE": 0.45}, {"member": "4", "note": "Its own record lists a doubt. The barrier counts from before a move of 4.7 Å to the path's start, whose own saddle wasn't located. Its path ends 0.16 eV above the lowest adsorbed product found. ", "r²SCAN+rVV10": 0.73, "rev-vdW-DF2": 0.71, "RPBE": 0.67}], "agreement": {"margin": 0.03, "all methods but RPBE": {"on_each_member's_sign": {"agree": 2, "disagree": 0}, "on_each_pair's_order": {"agree": 1, "disagree": 0}}, "all methods": {"on_each_member's_sign": {"agree": 2, "disagree": 0}, "on_each_pair's_order": {"agree": 1, "disagree": 0}}, "rev-vdW-DF2 against r²SCAN+rVV10": {"on_each_member's_sign": {"agree": 2, "disagree": 0}, "on_each_pair's_order": {"agree": 1, "disagree": 0}, "mean_difference": -0.035, "mean_absolute_difference_as_percent_of_the_mean_size": 5.5, "mean_absolute_difference_in_changes_between_members_as_percent_of_their_mean_size": 15.8}, "RPBE against r²SCAN+rVV10": {"on_each_member's_sign": {"agree": 2, "disagree": 0}, "on_each_pair's_order": {"agree": 1, "disagree": 0}, "mean_difference": -0.075, "mean_absolute_difference_as_percent_of_the_mean_size": 11.8, "mean_absolute_difference_in_changes_between_members_as_percent_of_their_mean_size": 15.8}}}, {"quantity": "the reaction energy of the ligand's uptake, to the lowest adsorbed product found, in eV", "methods_and_checks": ["Plane-wave PAW DFT on slabs in the DFT code, with no zero-point terms. A learned potential proposed the structures, r²SCAN+rVV10 converged them, and any other method is a single point on those. This sort of step hasn't been checked against measurements. In a related check of 14 measured bonds of H, O, Cl and I atoms to metals, r²SCAN+rVV10 overbound by a mean 12% (28% in the four with a halogen), where RPBE erred by 5%. RPBE has no dispersion term, so can put a state that dispersion binds, as it does a large adsorbed molecule, far too high. The methods' agreement is therefore also counted without it."], "members": [{"member": "1", "note": "Its own record lists a doubt.", "r²SCAN+rVV10": 0.38, "rev-vdW-DF2": 0.32, "RPBE": 0.19}, {"member": "4", "note": "Its own record lists a doubt. r²SCAN+rVV10 chose that product, and in RPBE the path's end is lower.", "r²SCAN+rVV10": 0.55}]}, {"quantity": "the desorption energy of the lowest adsorbed product found, in eV", "methods_and_checks": ["Plane-wave PAW DFT on slabs in the DFT code, with no zero-point terms. A learned potential proposed the structures, r²SCAN+rVV10 converged them, and any other method is a single point on those. This sort of step hasn't been checked against measurements. In a related check of 14 measured bonds of H, O, Cl and I atoms to metals, r²SCAN+rVV10 overbound by a mean 12% (28% in the four with a halogen), where RPBE erred by 5%. RPBE has no dispersion term, so can put a state that dispersion binds, as it does a large adsorbed molecule, far too high. The methods' agreement is therefore also counted without it."], "members": [{"member": "1", "note": "Its own record lists a doubt.", "r²SCAN+rVV10": 3.94, "rev-vdW-DF2": 4.03, "RPBE": 3.03}, {"member": "4", "note": "Its own record lists a doubt. r²SCAN+rVV10 chose that product, and in RPBE the path's end is lower.", "r²SCAN+rVV10": 3.79, "rev-vdW-DF2": 3.71}]}, {"quantity": "the reaction energy, to the product in the gas, in eV", "methods_and_checks": ["Plane-wave PAW DFT on slabs in the DFT code, with no zero-point terms. A learned potential proposed the structures, r²SCAN+rVV10 converged them, and any other method is a single point on those. This sort of step hasn't been checked against measurements. In a related check of 14 measured bonds of H, O, Cl and I atoms to metals, r²SCAN+rVV10 overbound by a mean 12% (28% in the four with a halogen), where RPBE erred by 5%. RPBE has no dispersion term, so can put a state that dispersion binds, as it does a large adsorbed molecule, far too high. The methods' agreement is therefore also counted without it."], "members": [{"member": "1", "note": "Its own record lists a doubt.", "r²SCAN+rVV10": 4.32, "rev-vdW-DF2": 4.36, "RPBE": 3.22}, {"member": "4", "note": "Its own record lists a doubt.", "r²SCAN+rVV10": 4.34, "rev-vdW-DF2": 4.34, "RPBE": 3.13}], "agreement": {"margin": 0.03, "all methods but RPBE": {"on_each_member's_sign": {"agree": 2, "disagree": 0}, "on_each_pair's_order": {"agree": 0, "disagree": 0, "too_close_to_tell": 1}}, "all methods": {"on_each_member's_sign": {"agree": 2, "disagree": 0}, "on_each_pair's_order": {"agree": 0, "disagree": 0, "too_close_to_tell": 1}}, "rev-vdW-DF2 against r²SCAN+rVV10": {"on_each_member's_sign": {"agree": 2, "disagree": 0}, "on_each_pair's_order": {"agree": 0, "disagree": 0, "too_close_to_tell": 1}, "mean_difference": 0.02, "mean_absolute_difference_as_percent_of_the_mean_size": 0.5, "mean_absolute_difference_in_changes_between_members_as_percent_of_their_mean_size": null}, "RPBE against r²SCAN+rVV10": {"on_each_member's_sign": {"agree": 2, "disagree": 0}, "on_each_pair's_order": {"agree": 0, "disagree": 0, "too_close_to_tell": 1}, "mean_difference": -1.16, "mean_absolute_difference_as_percent_of_the_mean_size": 26.7, "mean_absolute_difference_in_changes_between_members_as_percent_of_their_mean_size": null}}}]}